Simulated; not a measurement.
{"formula": "CuAu4Si", "space_group": "P4/mmm", "property": "Mössbauer parameters", "of": {"nucleus": "197Au"}, "method": {"name": "r²SCAN", "program": "dft", "known_error": "Those of linear gold(I) were 11 to 38% too small, and those of square-planar gold(III) up to 1.9 mm/s off, most of all where the measured one is near zero."}, "notes": ["Spin–orbit coupling is left out, which can move the gradients at and beside Au. In our tests it moved some heavy elements' by next to nothing, and Bi's in Bi₂Se₃ by over half."], "values": {"sites": {"Au": {"isomer_shift_mm_per_s": null, "quadrupole_splitting_mm_per_s": 0.28, "Vzz_1e21_V_per_m2": 2.58, "asymmetry": 0.38, "Vzz_axis": "at right angles to c"}}}, "structure": {"cell": {"a": 4.227, "c": 5.928}, "sites": [["Cu", "1a", 0, 0, 0], ["Au", "4i", 0, 0.5, 0.2537], ["Si", "1d", 0.5, 0.5, 0.5]], "relaxed_in": "r²SCAN", "starting_structure": "a calculated one from the Alexandria database"}, "ground_state": {"method": "r²SCAN", "program": "dft", "energy_above_hull_meV_per_atom": 98, "magnetic_order": "none"}, "notes_on_the_results": {"notes": ["The parameters are for atoms at rest. Velocities are for the γ ray of 77.3 keV. The splitting has the sign of eQVzz, for the ground level's tabulated quadrupole moment Q of +547 mb (Stone, IAEA, INDC(NDS)-0833, 2021).", "At Au the isomer shift comes out as +2.09 mm/s.", "At Au, a coarser mesh of k-points changes the quadrupole splitting by 0.03 mm/s.", "By Löwdin's projections in the DFT code, Au's d orbitals hold 9.68 electrons, and dxy + dx²−y² − (dxz + dyz)/2 − dz² is +0.06, with z along the axis of Vzz. These counts move charge from anions to cations, so they compare only between sites with like neighbours, and to about 0.03 electron. A positive imbalance makes Vzz more positive, but uneven p orbitals, which aren't counted, often outweigh it.", "The isomer shift is against a source in Pt, from the density at the nucleus by a straight line that is fitted to the measured shifts of 12 sites. It misses those by nearly a fifth of their range, so the shift isn't given as a value."]}, "run_times": {"this_property": ["r²SCAN single point with electric field gradients (6 atoms, 3,600 k-points): 37 s on 4 vCPUs (Intel Xeon).", "r²SCAN single point with electric field gradients on a coarser k-mesh as a check (6 atoms, 1,694 k-points): 14 s on 4 vCPUs (Intel Xeon).", "r²SCAN single point (6 atoms, 810 k-points): 26 s on 4 vCPUs (Intel Xeon).", "Together these used 5.1 vCPU-minutes."]}}